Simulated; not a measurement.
{"material": "amorphous SiO₂/largely crystalline HfO₂ with an oxide layer of 75% In and 25% La", "family": "dipole layers between amorphous silica and largely crystalline hafnia", "design": {"dopant": "La", "codopant": "In", "share": 75}, "added_cations_1e14_per_cm2": {"In": 5.44, "La": 1.81}, "method": "Learned potentials made this structure. NEP89 quenched the two films, and PET-MAD relaxed them, and then, with every mass set to 25 u, melted the middle of the stack at 5000 K, held it at 3200 K for 4.5 ps, cooled it to 1400 K in 9 ps and then to 100 K, and relaxed it. r²SCAN at 500 eV (PAW, Γ point, dipole correction) then relaxed it for up to 12 steps, towards 0.12 eV/Å. Atoms tagged 0 stayed where the potentials put them, and those tagged 2 moved as one body. The undoped stacks' and crystalline oxides' values were calculated beforehand in the DFT code, with the same PAW files. A threshold shift is the vacuum step of a blank, which is the same stack with a layer of HfO₂, less this stack's.", "check_against_measurements": "This method missed its check: for six elements, differences between mean shifts were 0.32 V off, where 0.25 was allowed and predicting no change gives 0.44. That supports a large change's direction, and not its size. The other quantities are unchecked. No measured shift was compared for In.", "limits": "There is no silicon channel, gate metal or fixed charge, and the layer was put at the interface by hand. The potentials have no explicit long-range electrostatics. PET-MAD's energies favour large dipoles more than r²SCAN's do, so it probably exaggerates differences between layers. The slab's free faces can set its gap. The melt's height is fixed by an assumed volume for each oxide, which the added thickness mostly repeats.", "note": "This is one small glass. Its step scatters from glass to glass by 0.6 to 1.2 V, depending on the layer, so only the mean of many is a prediction. A state's shares are as the DFT code divides it among the atoms, and another division would give other shares.", "zero_of_the_shifts": "The blank only adds HfO₂ to HfO₂, which should shift nothing, yet its vacuum step lies 0.26 ± 0.05 V from that of the stack with no layer, for an unknown cause. So the zero of these shifts is unsure by about that much, and those from the blank were mostly more negative than the measured ones. This layer's mean shift is negative from the blank and positive from the stack with no layer, so the calculation doesn't show which way it moves a threshold.", "threshold_shift_of_all_cells_V": {"mean": -0.252, "standard_error": 0.069, "cells": 127, "mean_from_the_stack_with_no_layer": 0.016}, "r2SCAN": {"vacuum_step_hafnia_less_silica_eV": -1.41, "slab_gap_eV": 3.222, "highest_filled_state_shares": {"Si": 0.0, "O": 0.95, "Hf": 0.05, "In": 0.0, "La": 0.0}, "lowest_empty_state_shares": {"Si": 0.02, "O": 0.56, "Hf": 0.1, "In": 0.31, "La": 0.01}, "threshold_shift_V": 0.162, "largest_force_left_eV_per_angstrom": 0.082, "dopants": {"In": {"effective_coordination_number": 4.68, "oxygen_bond_angstrom": 2.099, "share_of_its_oxygens_on_Si": 0.33, "share_of_its_oxygens_on_Hf": 0.79}, "La": {"effective_coordination_number": 5.5, "oxygen_bond_angstrom": 2.441, "share_of_its_oxygens_on_Si": 0.31, "share_of_its_oxygens_on_Hf": 0.77}}, "Si_O_Si_bridges": 41, "oxygens_on_one_Si": 14, "O_O_bonds": 0}, "structure_from_the_learned_potentials": {"cell_angstrom": [10.5, 10.5, 29.0], "elements": "Si O O O O O O Si O Si O O Si O Si Si O O O O O O O Si O Si Si Si O Si O O Si O Si O O O Si Si O O O O O O Si Si O O O O O O Si Si O O O O O Si Si O O O O Si O Si O Si Hf O O Hf O O Hf Hf Hf O O Hf O O Hf O O O O O O Hf Hf O O Hf O O O O O O O O Hf O O Hf O O Hf Hf O O Hf O O O O O O Hf O Hf O O O Hf O O O Hf Hf Hf Hf O O O O O Hf Hf In O O O In O O O La In La In O O O O O O In In", "tags": "11101010101011101001100101010110001111101001011000011100110100110100000121111222111222112121221211121112111222122122121122212111121221212121222211111111111111111111", "positions_angstrom": [[9.912, 2.361, 10.044], [7.845, 8.377, 13.904], [10.137, 2.619, 11.626], [4.388, 4.452, 6.02], [4.695, 6.41, 10.132], [7.135, 4.186, 5.952], [6.883, 0.36, 13.679], [8.097, 5.47, 6.328], [9.434, 0.81, 9.9], [2.338, 1.19, 5.764], [5.999, 1.423, 9.755], [5.652, 2.505, 7.397], [5.856, 6.272, 9.054], [7.326, 6.027, 9.936], [9.604, 3.602, 12.804], [0.326, 8.301, 8.389], [1.654, 7.714, 15.87], [5.387, 7.601, 7.997], [7.51, 8.94, 6.931], [8.292, 9.674, 11.646], [2.233, 5.057, 11.037], [2.685, 3.723, 7.732], [7.8, 0.941, 7.521], [6.337, 1.081, 15.027], [9.202, 10.196, 5.375], [9.524, 9.842, 10.594], [0.176, 9.542, 5.707], [3.542, 4.355, 11.739], [9.549, 5.746, 5.627], [4.562, 1.791, 10.5], [0.905, 7.188, 11.635], [5.148, 8.707, 5.735], [6.307, 1.23, 8.169], [0.181, 9.492, 7.321], [0.686, 5.63, 11.328], [0.488, 9.726, 11.354], [9.58, 8.642, 9.45], [4.482, 3.399, 10.843], [8.621, 5.067, 9.474], [5.132, 10.328, 5.992], [6.7, 2.693, 14.963], [1.743, 5.409, 5.792], [5.978, 4.854, 8.233], [1.432, 9.113, 18.191], [0.517, 6.892, 7.599], [3.345, 1.651, 9.441], [3.002, 3.93, 14.572], [0.481, 6.482, 6.025], [0.49, 7.967, 5.239], [2.345, 2.781, 5.306], [3.814, 0.568, 5.446], [5.77, 8.981, 12.331], [1.636, 8.393, 9.349], [8.008, 4.011, 12.624], [2.765, 4.144, 6.162], [6.256, 7.944, 6.667], [8.715, 3.418, 9.625], [2.337, 2.68, 15.368], [8.501, 5.274, 7.903], [4.338, 0.999, 11.86], [6.557, 0.323, 5.329], [7.849, 10.387, 6.26], [7.229, 9.44, 12.87], [0.025, 4.962, 12.65], [1.267, 0.123, 5.134], [0.833, 2.592, 9.266], [5.297, 0.058, 7.617], [2.272, 2.344, 8.477], [1.971, 1.234, 7.347], [5.749, 4.013, 6.843], [7.004, 6.656, 6.048], [1.534, 8.523, 10.965], [10.11, 2.203, 23.43], [6.916, 8.032, 17.408], [9.338, 9.574, 18.121], [6.016, 4.145, 16.596], [4.484, 8.668, 16.353], [3.712, 3.952, 23.857], [2.269, 7.45, 22.335], [4.86, 5.7, 23.423], [0.892, 2.275, 19.723], [9.597, 7.523, 16.307], [3.854, 0.145, 18.23], [10.108, 5.702, 23.439], [6.11, 5.701, 21.838], [6.152, 0.45, 23.805], [0.462, 9.321, 16.562], [9.617, 1.992, 18.731], [8.96, 7.453, 23.866], [4.774, 5.229, 12.485], [8.963, 0.459, 23.865], [2.031, 0.561, 20.234], [8.961, 3.951, 23.861], [4.858, 9.198, 23.429], [0.977, 5.692, 19.773], [0.859, 9.196, 21.854], [1.958, 10.489, 15.728], [8.385, 0.762, 17.729], [4.59, 5.589, 17.071], [0.903, 3.954, 23.804], [7.464, 7.375, 20.22], [9.818, 6.12, 18.72], [4.844, 3.953, 19.555], [3.387, 9.199, 22.041], [10.021, 4.151, 16.816], [1.912, 5.593, 17.967], [3.535, 7.026, 15.738], [8.639, 2.203, 22.041], [0.903, 0.452, 23.804], [7.525, 7.452, 22.332], [10.249, 4.016, 19.964], [3.711, 7.45, 23.856], [10.11, 9.202, 23.441], [8.819, 4.121, 18.533], [8.638, 9.204, 22.054], [3.384, 5.701, 22.04], [2.745, 9.265, 19.572], [0.866, 2.201, 21.848], [7.257, 5.292, 17.779], [9.852, 0.649, 16.243], [0.858, 5.705, 21.852], [3.39, 2.199, 22.047], [6.152, 3.957, 23.804], [6.129, 2.485, 19.567], [3.712, 0.448, 23.86], [5.513, 9.476, 17.831], [3.986, 7.533, 13.931], [9.83, 2.927, 14.203], [2.17, 3.935, 20.141], [7.526, 0.453, 22.337], [2.123, 7.388, 20.225], [8.637, 5.704, 22.051], [6.151, 7.447, 23.8], [6.299, 4.267, 13.546], [7.523, 3.954, 22.332], [3.252, 1.213, 16.652], [4.858, 2.2, 23.436], [4.601, 4.044, 14.861], [6.112, 2.207, 21.853], [4.664, 2.71, 17.291], [0.902, 7.453, 23.813], [6.113, 9.196, 21.847], [2.274, 3.95, 22.331], [2.275, 0.449, 22.333], [3.251, 4.049, 18.191], [7.48, 3.78, 20.168], [4.592, 8.392, 19.225], [1.879, 2.303, 17.896], [4.596, 7.34, 11.904], [4.702, 0.916, 15.154], [6.867, 0.302, 16.367], [7.288, 2.763, 17.781], [5.65, 6.244, 19.504], [8.625, 7.759, 18.625], [3.695, 10.063, 13.418], [0.292, 2.438, 15.879], [6.722, 0.483, 19.079], [10.066, 5.528, 10.133], [2.989, 8.75, 11.595], [6.811, 5.477, 14.997], [2.279, 5.271, 15.13], [2.851, 3.582, 13.001], [0.538, 5.942, 16.375], [7.636, 7.33, 15.586]]}, "structure_after_r2SCAN": {"cell_angstrom": [10.5, 10.5, 29.0], "elements": "Si O O O O O O Si O Si O O Si O Si Si O O O O O O O Si O Si Si Si O Si O O Si O Si O O O Si Si O O O O O O Si Si O O O O O O Si Si O O O O O Si Si O O O O Si O Si O Si Hf O O Hf O O Hf Hf Hf O O Hf O O Hf O O O O O O Hf Hf O O Hf O O O O O O O O Hf O O Hf O O Hf Hf O O Hf O O O O O O Hf O Hf O O O Hf O O O Hf Hf Hf Hf O O O O O Hf Hf In O O O In O O O La In La In O O O O O O In In", "tags": "11101010101011101001100101010110001111101001011000011100110100110100000121111222111222112121221211121112111222122122121122212111121221212121222211111111111111111111", "positions_angstrom": [[9.95, 2.393, 10.044], [7.954, 8.458, 13.912], [10.214, 2.618, 11.624], [4.388, 4.452, 6.02], [4.692, 6.422, 10.11], [7.135, 4.186, 5.952], [7.107, 0.477, 13.617], [8.097, 5.47, 6.328], [9.469, 0.851, 9.862], [2.338, 1.19, 5.764], [6.016, 1.441, 9.751], [5.652, 2.505, 7.397], [5.868, 6.275, 9.037], [7.34, 6.066, 9.918], [9.722, 3.69, 12.735], [0.326, 8.301, 8.389], [2.025, 7.938, 15.877], [5.387, 7.601, 7.997], [7.51, 8.94, 6.931], [8.434, 9.715, 11.643], [2.338, 5.174, 10.924], [2.685, 3.723, 7.732], [7.8, 0.941, 7.521], [6.611, 1.247, 14.949], [9.202, 10.196, 5.375], [9.613, 9.892, 10.561], [0.176, 9.542, 5.707], [3.7, 4.537, 11.604], [9.549, 5.746, 5.627], [4.595, 1.879, 10.484], [0.997, 7.27, 11.61], [5.148, 8.707, 5.735], [6.307, 1.23, 8.169], [0.181, 9.492, 7.321], [0.793, 5.716, 11.255], [0.594, 9.81, 11.28], [9.609, 8.659, 9.456], [4.567, 3.503, 10.728], [8.659, 5.115, 9.478], [5.132, 10.328, 5.992], [6.939, 2.858, 14.848], [1.743, 5.409, 5.792], [5.978, 4.854, 8.233], [1.809, 9.389, 18.145], [0.517, 6.892, 7.599], [3.353, 1.685, 9.458], [3.268, 4.144, 14.48], [0.481, 6.482, 6.025], [0.49, 7.967, 5.239], [2.345, 2.781, 5.306], [3.814, 0.568, 5.446], [5.92, 9.104, 12.291], [1.671, 8.416, 9.307], [8.164, 4.156, 12.476], [2.765, 4.144, 6.162], [6.256, 7.944, 6.667], [8.768, 3.472, 9.652], [2.622, 2.866, 15.257], [8.501, 5.274, 7.903], [4.39, 1.155, 11.884], [6.557, 0.323, 5.329], [7.849, 10.387, 6.26], [7.38, 9.521, 12.862], [0.197, 5.0, 12.578], [1.267, 0.123, 5.134], [0.853, 2.628, 9.255], [5.297, 0.058, 7.617], [2.272, 2.344, 8.477], [1.971, 1.234, 7.347], [5.749, 4.013, 6.843], [7.004, 6.656, 6.048], [1.635, 8.596, 10.922], [10.64, 2.442, 23.361], [7.306, 8.24, 17.424], [9.723, 9.831, 18.053], [6.41, 4.321, 16.514], [4.904, 8.798, 16.251], [4.242, 4.191, 23.787], [2.799, 7.69, 22.266], [5.39, 5.939, 23.354], [1.336, 2.499, 19.658], [9.943, 7.755, 16.25], [4.233, 0.324, 18.088], [10.638, 5.941, 23.369], [6.64, 5.94, 21.769], [6.682, 0.689, 23.735], [0.824, 9.542, 16.513], [10.028, 2.205, 18.699], [9.49, 7.693, 23.796], [4.976, 5.356, 12.371], [9.493, 0.698, 23.795], [2.545, 0.815, 20.168], [9.491, 4.19, 23.791], [5.389, 9.437, 23.359], [1.461, 5.929, 19.7], [1.389, 9.435, 21.784], [2.3, 10.691, 15.619], [8.78, 1.015, 17.645], [5.017, 5.788, 16.998], [1.433, 4.193, 23.734], [7.981, 7.578, 20.162], [10.303, 6.349, 18.621], [5.361, 4.17, 19.406], [3.917, 9.438, 21.972], [10.432, 4.346, 16.736], [2.374, 5.824, 17.886], [3.886, 7.181, 15.713], [9.169, 2.443, 21.972], [1.433, 0.692, 23.734], [8.055, 7.692, 22.262], [10.738, 4.253, 19.861], [4.242, 7.69, 23.786], [10.64, 9.441, 23.371], [9.274, 4.345, 18.454], [9.168, 9.444, 21.985], [3.914, 5.94, 21.97], [3.178, 9.501, 19.486], [1.396, 2.44, 21.778], [7.726, 5.531, 17.628], [10.214, 0.875, 16.162], [1.388, 5.944, 21.782], [3.92, 2.439, 21.977], [6.683, 4.196, 23.734], [6.625, 2.707, 19.554], [4.242, 0.688, 23.79], [5.912, 9.705, 17.71], [4.196, 7.643, 13.873], [9.86, 3.08, 14.181], [2.659, 4.171, 20.075], [8.056, 0.693, 22.267], [2.609, 7.614, 20.148], [9.167, 5.943, 21.981], [6.682, 7.686, 23.73], [6.496, 4.443, 13.451], [8.053, 4.193, 22.262], [3.573, 1.444, 16.575], [5.388, 2.44, 23.366], [4.859, 4.247, 14.781], [6.642, 2.446, 21.784], [5.017, 2.909, 17.144], [1.432, 7.692, 23.744], [6.643, 9.436, 21.777], [2.804, 4.189, 22.261], [2.805, 0.689, 22.263], [3.695, 4.259, 18.12], [7.979, 4.028, 20.103], [5.034, 8.63, 19.148], [2.295, 2.537, 17.857], [4.735, 7.482, 11.831], [4.986, 1.061, 15.091], [7.202, 0.54, 16.305], [7.712, 2.999, 17.713], [6.144, 6.502, 19.408], [9.088, 7.989, 18.541], [3.877, 10.155, 13.442], [0.588, 2.662, 15.686], [7.135, 0.726, 19.012], [10.111, 5.613, 10.108], [3.088, 8.846, 11.558], [7.118, 5.61, 14.895], [2.562, 5.471, 15.082], [3.038, 3.82, 12.92], [0.897, 6.17, 16.354], [7.95, 7.419, 15.614]]}, "run_times": ["melt and quench of 2 cells with the learned potential PET-MAD, 64 runs (164 atoms): 2,007 to 5,425 s each on 4 vCPUs (AMD EPYC, Intel Xeon).", "r²SCAN relaxation, 127 runs (164 atoms): 134 to 1,088 s each on 16 vCPUs (AMD EPYC, Intel Xeon).", "HSE06 single point, 4 runs (164 atoms): 428 to 749 s each on 16 vCPUs (AMD EPYC)."]}